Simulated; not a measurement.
{"material": "amorphous SiO₂/largely crystalline HfO₂ with an oxide layer of 75% Al and 25% Li", "family": "dipole layers between amorphous silica and largely crystalline hafnia", "design": {"dopant": "Al", "codopant": "Li", "share": 25}, "added_cations_1e14_per_cm2": {"Al": 5.44, "Li": 1.81}, "method": "Learned potentials made this structure. NEP89 quenched the two films, and PET-MAD relaxed them, and then, with every mass set to 25 u, melted the middle of the stack at 5000 K, held it at 3200 K for 4.5 ps, cooled it to 1400 K in 9 ps and then to 100 K, and relaxed it. r²SCAN at 500 eV (PAW, Γ point, dipole correction) then relaxed it for up to 12 steps, towards 0.12 eV/Å. Atoms tagged 0 stayed where the potentials put them, and those tagged 2 moved as one body. The undoped stacks' and crystalline oxides' values were calculated beforehand in the DFT code, with the same PAW files. A threshold shift is the vacuum step of a blank, which is the same stack with a layer of HfO₂, less this stack's.", "check_against_measurements": "This method missed its check: for six elements, differences between mean shifts were 0.32 V off, where 0.25 was allowed and predicting no change gives 0.44. That supports a large change's direction, and not its size. The other quantities are unchecked. Measured with Al alone, in other stacks: +40 mV for each 10¹⁴/cm² (Suarez-Segovia et al., IEEE Electron Device Letters), and +0.12 V for 0.56 nm of its oxide (Zheng et al., IEEE Transactions on Electron Devices, 2022). No measured shift was compared for Li.", "limits": "There is no silicon channel, gate metal or fixed charge, and the layer was put at the interface by hand. The potentials have no explicit long-range electrostatics. PET-MAD's energies favour large dipoles more than r²SCAN's do, so it probably exaggerates differences between layers. The slab's free faces can set its gap. The melt's height is fixed by an assumed volume for each oxide, which the added thickness mostly repeats.", "note": "This is one small glass. Its step scatters from glass to glass by 0.6 to 1.2 V, depending on the layer, so only the mean of many is a prediction. A state's shares are as the DFT code divides it among the atoms, and another division would give other shares.", "zero_of_the_shifts": "The blank only adds HfO₂ to HfO₂, which should shift nothing, yet its vacuum step lies 0.26 ± 0.05 V from that of the stack with no layer, for an unknown cause. So the zero of these shifts is unsure by about that much, and those from the blank were mostly more negative than the measured ones.", "threshold_shift_of_all_cells_V": {"mean": -0.305, "standard_error": 0.081, "cells": 128, "mean_from_the_stack_with_no_layer": -0.041}, "r2SCAN": {"vacuum_step_hafnia_less_silica_eV": -1.977, "slab_gap_eV": 3.865, "highest_filled_state_shares": {"Si": 0.02, "O": 0.96, "Hf": 0.0, "Li": 0.0, "Al": 0.01}, "lowest_empty_state_shares": {"Si": 0.0, "O": 0.38, "Hf": 0.61, "Li": 0.0, "Al": 0.0}, "threshold_shift_V": 0.504, "largest_force_left_eV_per_angstrom": 0.042, "dopants": {"Al": {"effective_coordination_number": 4.01, "oxygen_bond_angstrom": 1.775, "share_of_its_oxygens_on_Si": 0.38, "share_of_its_oxygens_on_Hf": 0.62}, "Li": {"effective_coordination_number": 4.43, "oxygen_bond_angstrom": 2.114, "share_of_its_oxygens_on_Si": 0.78, "share_of_its_oxygens_on_Hf": 0.33}}, "Si_O_Si_bridges": 42, "oxygens_on_one_Si": 12, "O_O_bonds": 0}, "structure_from_the_learned_potentials": {"cell_angstrom": [10.5, 10.5, 28.0], "elements": "Si Si O O O O O Si O O Si O O O Si O O O Si O O Si Si O O O O Si O O O O Si O Si O Si O Si O O O O O Si O Si Si Si O O Si Si O O O O O O Si O O O O O Si O Si Si O Si O O O O Hf O Hf Hf Hf O O O O O O Hf Hf Hf O O O Hf Hf Hf O O O O O Hf O O O O Hf Hf O O Hf O Hf O O O Hf Hf O O O Hf Hf O O Hf O Hf Hf O Hf O Hf O O O O O O O O O O O O Li O O O Al O Al O O O O Al Al O Al O Al Li", "tags": "000111010100000011001001000110110001111011011111100000000101101100010110222122122112112112122112112122221111222212121212121111222122111111112222111111111111111111", "positions_angstrom": [[7.484, 8.54, 6.085], [7.099, 0.85, 6.074], [1.597, 6.34, 5.743], [5.737, 0.716, 11.886], [5.549, 3.613, 11.801], [8.296, 10.464, 11.493], [4.735, 9.194, 8.752], [1.37, 8.125, 11.044], [6.748, 2.186, 5.207], [10.285, 1.557, 11.107], [2.865, 2.581, 6.21], [6.34, 3.605, 7.318], [8.898, 7.745, 6.132], [1.711, 3.65, 5.773], [1.023, 4.974, 6.384], [5.766, 0.5, 6.973], [4.901, 6.066, 11.822], [8.109, 4.411, 11.851], [5.43, 6.338, 5.849], [4.28, 2.982, 5.57], [7.437, 2.306, 10.559], [6.027, 9.98, 8.224], [9.657, 0.68, 7.904], [10.228, 4.391, 9.91], [5.428, 6.012, 7.464], [2.886, 7.628, 7.7], [1.308, 4.886, 7.986], [4.27, 4.599, 11.531], [2.078, 7.706, 12.429], [9.919, 5.189, 6.193], [6.683, 0.171, 9.474], [10.361, 3.972, 13.85], [6.574, 5.019, 8.101], [10.076, 2.051, 8.698], [5.82, 3.424, 5.777], [1.715, 2.8, 10.148], [7.013, 0.78, 10.914], [3.399, 10.004, 12.064], [10.332, 6.998, 14.705], [6.456, 7.503, 5.419], [3.909, 1.482, 10.159], [6.804, 6.02, 13.769], [7.07, 8.876, 7.633], [10.345, 8.518, 15.155], [6.944, 3.784, 10.97], [6.617, 4.714, 9.667], [5.398, 6.625, 13.31], [4.118, 0.868, 11.692], [9.759, 10.491, 10.784], [3.097, 2.569, 7.81], [2.08, 8.963, 5.614], [1.762, 10.338, 6.444], [2.645, 7.499, 6.095], [8.332, 1.097, 7.094], [2.472, 10.2, 7.888], [7.482, 9.965, 5.274], [10.321, 6.966, 8.143], [0.932, 6.615, 10.432], [4.007, 6.961, 5.406], [0.446, 5.719, 9.147], [2.434, 8.698, 10.001], [2.395, 1.121, 5.689], [9.562, 10.183, 9.176], [3.791, 4.18, 10.009], [0.201, 0.15, 6.773], [9.241, 6.435, 7.022], [7.943, 5.784, 7.713], [0.116, 2.764, 9.996], [3.154, 8.936, 8.622], [0.208, 9.26, 11.274], [3.169, 2.754, 9.445], [5.884, 4.93, 5.121], [5.624, 4.24, 20.862], [5.626, 7.74, 20.856], [8.152, 0.747, 21.057], [0.45, 7.827, 18.688], [8.149, 7.745, 21.054], [4.367, 0.74, 22.44], [6.144, 4.202, 18.746], [9.617, 4.243, 22.452], [2.897, 7.737, 21.047], [3.89, 0.282, 18.171], [2.276, 3.19, 14.726], [0.377, 0.753, 20.858], [9.675, 1.989, 18.46], [1.532, 5.632, 19.132], [4.369, 4.238, 22.445], [8.606, 4.982, 13.637], [3.058, 9.838, 16.65], [5.657, 2.492, 22.82], [1.211, 0.214, 16.797], [0.373, 4.24, 20.869], [9.618, 7.743, 22.44], [5.652, 0.956, 18.641], [10.279, 4.195, 18.722], [3.218, 2.486, 22.874], [1.688, 7.845, 17.178], [8.324, 4.116, 18.044], [0.409, 9.495, 22.803], [3.818, 0.556, 15.381], [1.786, 9.491, 21.335], [0.375, 7.739, 20.858], [2.901, 0.743, 21.049], [3.219, 9.488, 22.861], [9.16, 6.141, 15.526], [0.772, 0.826, 18.714], [3.074, 4.395, 18.434], [4.514, 2.982, 18.47], [8.468, 5.998, 22.873], [9.621, 0.744, 22.443], [5.628, 0.75, 20.86], [1.782, 2.49, 21.348], [9.841, 9.294, 17.967], [5.657, 9.491, 22.807], [4.25, 8.092, 17.211], [7.034, 5.993, 21.345], [8.688, 2.341, 16.657], [8.149, 4.244, 21.066], [4.82, 3.232, 14.786], [3.219, 5.993, 22.871], [5.671, 7.701, 18.614], [7.036, 9.495, 21.344], [1.635, 2.686, 19.12], [6.231, 4.859, 16.793], [8.01, 6.037, 17.156], [6.891, 2.424, 19.365], [4.366, 7.738, 22.435], [1.781, 5.988, 21.348], [8.47, 9.494, 22.872], [3.036, 6.911, 16.043], [0.408, 5.995, 22.819], [7.033, 2.494, 21.35], [6.954, 6.072, 19.219], [5.082, 8.175, 13.275], [6.385, 9.593, 19.099], [7.01, 7.676, 17.201], [9.678, 6.218, 18.366], [2.994, 4.879, 16.491], [2.91, 8.568, 14.897], [0.156, 3.768, 16.776], [8.47, 2.493, 22.879], [5.657, 5.992, 22.812], [0.409, 2.49, 22.822], [2.898, 4.239, 21.062], [1.754, 2.943, 12.69], [1.225, 6.074, 15.03], [7.89, 3.542, 15.107], [4.465, 5.712, 18.798], [0.878, 4.202, 15.234], [3.066, 4.499, 12.642], [3.406, 8.682, 13.172], [9.895, 6.59, 13.206], [4.264, 6.059, 14.483], [3.449, 1.892, 12.753], [9.193, 0.684, 15.873], [6.242, 3.413, 15.76], [3.59, 1.946, 14.476], [6.634, 2.005, 16.865], [3.561, 4.451, 14.436], [1.578, 9.516, 19.306], [10.16, 9.814, 16.29], [1.19, 5.931, 12.536]]}, "structure_after_r2SCAN": {"cell_angstrom": [10.5, 10.5, 28.0], "elements": "Si Si O O O O O Si O O Si O O O Si O O O Si O O Si Si O O O O Si O O O O Si O Si O Si O Si O O O O O Si O Si Si Si O O Si Si O O O O O O Si O O O O O Si O Si Si O Si O O O O Hf O Hf Hf Hf O O O O O O Hf Hf Hf O O O Hf Hf Hf O O O O O Hf O O O O Hf Hf O O Hf O Hf O O O Hf Hf O O O Hf Hf O O Hf O Hf Hf O Hf O Hf O O O O O O O O O O O O Li O O O Al O Al O O O O Al Al O Al O Al Li", "tags": "000111010100000011001001000110110001111011011111100000000101101100010110222122122112112112122112112122221111222212121212121111222122111111112222111111111111111111", "positions_angstrom": [[7.484, 8.54, 6.085], [7.099, 0.85, 6.074], [1.597, 6.34, 5.743], [5.733, 0.778, 11.885], [5.554, 3.72, 11.79], [8.289, 10.49, 11.493], [4.735, 9.194, 8.752], [1.348, 8.143, 11.026], [6.748, 2.186, 5.207], [10.296, 1.562, 11.093], [2.865, 2.581, 6.21], [6.34, 3.605, 7.318], [8.898, 7.745, 6.132], [1.711, 3.65, 5.773], [1.023, 4.974, 6.384], [5.766, 0.5, 6.973], [4.97, 6.195, 11.662], [8.136, 4.492, 11.775], [5.43, 6.338, 5.849], [4.28, 2.982, 5.57], [7.435, 2.336, 10.576], [6.027, 9.98, 8.224], [9.657, 0.68, 7.904], [10.24, 4.391, 9.901], [5.428, 6.012, 7.464], [2.886, 7.628, 7.7], [1.308, 4.886, 7.986], [4.305, 4.729, 11.456], [2.127, 7.78, 12.388], [9.919, 5.189, 6.193], [6.68, 0.19, 9.471], [10.517, 4.305, 13.618], [6.574, 5.019, 8.101], [10.076, 2.051, 8.698], [5.82, 3.424, 5.777], [1.737, 2.821, 10.148], [7.009, 0.806, 10.907], [3.323, 10.182, 11.944], [10.436, 7.314, 14.493], [6.456, 7.503, 5.419], [3.995, 1.592, 10.098], [6.9, 6.296, 13.57], [7.07, 8.876, 7.633], [10.474, 8.844, 14.923], [6.95, 3.822, 10.956], [6.603, 4.73, 9.658], [5.467, 6.84, 13.108], [4.131, 1.004, 11.632], [9.751, 10.507, 10.779], [3.097, 2.569, 7.81], [2.08, 8.963, 5.614], [1.762, 10.338, 6.444], [2.645, 7.499, 6.095], [8.332, 1.097, 7.094], [2.472, 10.2, 7.888], [7.482, 9.965, 5.274], [10.321, 6.966, 8.143], [0.941, 6.619, 10.427], [4.007, 6.961, 5.406], [0.447, 5.723, 9.143], [2.415, 8.705, 9.986], [2.395, 1.121, 5.689], [9.552, 10.186, 9.175], [3.784, 4.269, 9.962], [0.201, 0.15, 6.773], [9.241, 6.435, 7.022], [7.943, 5.784, 7.713], [0.135, 2.766, 9.987], [3.154, 8.936, 8.622], [0.194, 9.276, 11.27], [3.185, 2.827, 9.419], [5.884, 4.93, 5.121], [5.691, 4.597, 20.64], [5.694, 8.097, 20.633], [8.219, 1.104, 20.834], [0.515, 8.179, 18.458], [8.216, 8.102, 20.831], [4.435, 1.097, 22.217], [6.226, 4.546, 18.519], [9.685, 4.6, 22.229], [2.965, 8.094, 20.824], [3.957, 0.623, 18.023], [2.345, 3.416, 14.645], [0.444, 1.11, 20.636], [9.755, 2.326, 18.273], [1.607, 5.971, 18.909], [4.436, 4.595, 22.222], [8.705, 5.276, 13.441], [3.16, 10.146, 16.501], [5.725, 2.849, 22.597], [1.316, 0.546, 16.584], [0.44, 4.597, 20.646], [9.685, 8.1, 22.218], [5.738, 1.298, 18.415], [10.344, 4.568, 18.52], [3.285, 2.843, 22.652], [1.79, 8.177, 16.994], [8.392, 4.46, 17.849], [0.476, 9.852, 22.58], [3.993, 0.837, 15.265], [1.853, 9.848, 21.113], [0.443, 8.096, 20.635], [2.969, 1.1, 20.826], [3.286, 9.845, 22.638], [9.255, 6.485, 15.326], [0.866, 1.186, 18.485], [3.155, 4.716, 18.231], [4.591, 3.313, 18.266], [8.535, 6.355, 22.65], [9.688, 1.101, 22.22], [5.696, 1.107, 20.638], [1.849, 2.847, 21.126], [9.919, 9.622, 17.706], [5.724, 9.848, 22.584], [4.338, 8.428, 17.042], [7.101, 6.35, 21.122], [8.798, 2.672, 16.47], [8.216, 4.6, 20.843], [4.896, 3.506, 14.645], [3.286, 6.35, 22.648], [5.776, 8.056, 18.401], [7.104, 9.852, 21.121], [1.721, 3.041, 18.901], [6.31, 5.173, 16.562], [8.08, 6.366, 16.922], [6.964, 2.768, 19.148], [4.434, 8.095, 22.212], [1.848, 6.344, 21.125], [8.538, 9.851, 22.649], [3.142, 7.228, 15.867], [0.475, 6.352, 22.596], [7.101, 2.851, 21.128], [7.026, 6.415, 19.0], [5.132, 8.384, 13.009], [6.492, 9.943, 18.887], [7.092, 8.009, 16.975], [9.744, 6.565, 18.147], [3.076, 5.17, 16.274], [3.021, 8.852, 14.734], [0.196, 4.092, 16.575], [8.537, 2.85, 22.656], [5.724, 6.349, 22.589], [0.477, 2.847, 22.599], [2.965, 4.596, 20.84], [1.82, 3.152, 12.606], [1.306, 6.373, 14.872], [8.012, 3.884, 14.924], [4.533, 6.052, 18.553], [0.963, 4.496, 15.054], [3.109, 4.711, 12.58], [3.445, 8.842, 12.999], [9.979, 6.884, 13.005], [4.366, 6.324, 14.325], [3.477, 2.074, 12.654], [9.333, 1.049, 15.647], [6.355, 3.719, 15.543], [3.68, 2.209, 14.358], [6.736, 2.322, 16.654], [3.625, 4.723, 14.383], [1.639, 9.867, 19.084], [10.274, 10.156, 16.042], [1.285, 5.964, 12.48]]}, "run_times": ["melt and quench of 2 cells with the learned potential PET-MAD, 64 runs (162 atoms): 2,732 to 5,122 s each on 4 vCPUs (AMD EPYC, Intel Xeon).", "r²SCAN relaxation, 128 runs (162 atoms): 128 to 1,038 s each on 16 vCPUs (AMD EPYC, Intel Xeon).", "HSE06 single point, 4 runs (162 atoms): 562 to 957 s each on 16 vCPUs (AMD EPYC, Intel Xeon)."]}